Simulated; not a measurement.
{"molecule": "GaCl2(NEtMe)", "what": "The cross section and rate for the ionisation of dichloro(ethylmethylamido)gallium by electrons, with its polarisability, in the gas", "formula": "C3H8Cl2GaN", "ligands": {"NEtMe": "ethylmethylamido"}, "about": "Each species is calculated as one molecule in vacuum, in its lowest form found. Molecules are chosen to fill series, and some have never been made.", "series": ["The ions of MCl2(NEtMe), in the gas", "The ions of Ga(NEtMe)X2, in the gas", "The ions of GaCl2X, in the gas", "The ions of GaCl₃₋ₙ(NEtMe)ₙ, in the gas"], "method": {"structure": "The lowest form found of the neutral, a singlet, from starts that the learned potential OrbMol-v2 proposed. It was relaxed in ωB97X-D3(BJ), in PySCF.", "cross_section": "The binary-encounter-Bethe (BEB) model of Kim and Rudd (Phys. Rev. A 50, 3954), a formula with no fitted constant, on the binding and kinetic energies of Hartree–Fock orbitals from PySCF 2.15.1. Those are in def2-TZVP. The level with the largest share (99%) of the orbital that ωB97X-D3(BJ)'s ion lacks is moved to ωB97M-V's vertical ionisation energy, as is any that lies above that, and the others keep Hartree–Fock's energies, which are often too deep. The rates depend strongly on those levels, so they're rougher than the peak. It's the total over all the ions that a collision gives, but leaves out excitation followed by autoionisation. Orbitals of like energies are listed together. Atoms beyond Ne have that basis uncontracted, and SBKJC core potentials, after Huo and Kim (Chem. Phys. Lett. 319, 576). Ionisation from those cores is left out.", "on_G₀W₀'s_levels": "The same sum, on ωB97X-D3(BJ)'s orbitals in that basis, with their binding energies from PySCF's G₀W₀ (density-fitted, by analytic continuation), and with no level moved. Each estimates a band of the photoelectron spectrum, without spin–orbit coupling, though beyond about 20 eV a real band often breaks up into satellites. Levels that DFT puts deeper than 40 eV only keep DFT's energies, and are marked so. A level's make-up is Löwdin's, in the free atoms' orbitals.", "dipole_and_polarisability": "ωB97M-V without its VV10 term, in PySCF, with all electrons in x2c-TZVPPall and diffuse functions. The polarisability is the electronic part alone, from the dipole in small static fields."}, "checks_against_measurements": ["On 13 measured peak cross sections of main-group molecules (etchants, CO2 and halides of Si, Ga, Ge and Sn), BEB on Hartree–Fock's levels is off by a mean of 1.54 Å² (20.6%), and it misses the limits that were set beforehand (20% in values, 50% in their differences, and 85% of those with the right sign). Its mean signed error is -9.8%, and its largest is 3.71 Å². Its differences between related molecules are 38% off, and 10 of the 11 that are clearly not zero have the right sign. On those 13, BEB on G₀W₀'s levels is off by 22.7%, and misses the limits too. On 7 more (alcohols, oxides of nitrogen and C2H2), which are too few to judge, the two are off by 12.5% and 20.6%, or 16.1% and 19.5% with a rough value for SiMe4.", "The rates, and the cross sections away from the peak, aren't checked.", "On 240 measured photoelectron bands up to 20 eV, of 50 small closed-shell molecules with no metal (matched in order), G₀W₀ is off by a mean of 0.24 eV (1.6%) and at most 1.0 eV, which passes the limit of 3% that was set beforehand. On 58 measured first bands of closed shells, many with heavy atoms, G₀W₀ is off by a mean of 0.15 eV (1.3%) and at most 0.5 eV, which passes the limit of 3% that was set beforehand. Radicals' aren't checked.", "On 16 measured polarisabilities (of hydrides, halides, three metallocenes and OsO4), ωB97M-V is off by a mean of 0.31 Å³ (3.6%), which passes the limit of 6% that was set beforehand, as do its trends. It had no case like this one, so this counts as unchecked."], "vertical_ionisation_energy_eV": {"ωB97M-V": 8.71, "PBE0-D3(BJ)": 8.55, "r²SCAN-D4": 8.45, "B2GP-PLYP-D3(BJ)": 8.73, "CCSD(T)": 8.83}, "Hartree–Fock_orbitals_[binding_eV,kinetic_eV,electrons]": [[10.0, 43.1, 2, "moved to the ionisation energy"], [12.5, 25.3, 4], [12.5, 36.5, 2], [13.1, 25.2, 4], [13.7, 30.3, 4], [14.2, 30.9, 2], [15.1, 29.0, 4], [16.1, 26.2, 2], [16.4, 30.6, 2], [17.4, 29.4, 2], [18.4, 28.5, 2], [22.0, 39.1, 2], [24.8, 39.1, 2], [27.6, 38.9, 2], [29.2, 32.2, 4], [32.2, 140.7, 2], [33.5, 342.4, 8], [33.9, 250.0, 2], [124.5, 166.7, 6], [180.5, 88.5, 2], [306.1, 436.0, 6], [423.4, 601.9, 2]], "BEB_cross_section_Å²": {"10 eV": 0.198, "12 eV": 0.506, "15 eV": 2.03, "20 eV": 6.16, "30 eV": 12.1, "50 eV": 17.3, "70 eV": 18.4, "100 eV": 18.0, "200 eV": 14.5, "500 eV": 8.67, "1000 eV": 5.33}, "its_peak": {"eV": 76, "Å²": 18.5}, "BEB_rate_coefficient_for_Maxwellian_electrons_m³_per_s": {"kT = 2 eV": {"value": 3.8e-16, "with_the_methods'_highest_and_lowest_ionisation_energies": [3.6e-16, 4.2e-16]}, "kT = 3 eV": {"value": 3.1e-15, "with_the_methods'_highest_and_lowest_ionisation_energies": [3.1e-15, 3.3e-15]}, "kT = 5 eV": {"value": 2.2e-14, "with_the_methods'_highest_and_lowest_ionisation_energies": [2.2e-14, 2.2e-14]}, "kT = 10 eV": {"value": 1.2e-13, "with_the_methods'_highest_and_lowest_ionisation_energies": [1.2e-13, 1.2e-13]}}, "on_G₀W₀'s_levels": {"G₀W₀_levels_[binding_eV,kinetic_eV,electrons,make-up]": [[9.0, 44.7, 2, "66% N 2p"], [11.7, 39.0, 2, "61% Cl 3p"], [11.8, 26.3, 4, "97% Cl 3p"], [12.4, 23.2, 2, "80% Cl 3p"], [12.4, 28.6, 2, "41% Cl 3p, 25% C 2p"], [12.9, 31.9, 2, "35% C 2p, 26% H 1s"], [13.0, 31.6, 2, "69% Cl 3p"], [13.4, 31.6, 2, "58% C 2p, 29% H 1s"], [14.3, 30.0, 4, "52% C 2p, 26% H 1s"], [15.2, 28.7, 4, "40% C 2p"], [16.1, 30.7, 2, "53% C 2p, 21% N 2p"], [17.0, 29.7, 2, "36% C 2p, 23% N 2p"], [19.8, 42.0, 2, "30% H 1s, 24% C 2s"], [22.1, 43.0, 2, "37% C 2s, 30% H 1s"], [24.2, 46.9, 2, "51% C 2s, 26% H 1s"], [24.6, 105.6, 2, "61% Cl 3s, 24% Ga 3d"], [25.0, 121.3, 2, "58% Cl 3s, 29% Ga 3d"], [27.0, 307.5, 2, "85% Ga 3d"], [27.3, 249.4, 4, "72% Ga 3d, 23% Cl 3s"], [27.3, 353.5, 4, "100% Ga 3d"], [28.2, 76.9, 2, "41% N 2s, 22% C 2s"], [106.5, 165.5, 6, "100% Ga 3p", "DFT's"], [157.3, 87.9, 2, "99% Ga 3s", "DFT's"], [280.2, 435.5, 6, "99% C 1s", "DFT's"], [392.4, 601.4, 2, "100% N 1s", "DFT's"]], "BEB_cross_section_Å²": {"10 eV": 0.131, "12 eV": 0.477, "15 eV": 2.64, "20 eV": 7.33, "30 eV": 13.9, "50 eV": 19.1, "70 eV": 20.2, "100 eV": 19.7, "200 eV": 15.8, "500 eV": 9.48, "1000 eV": 5.84}, "its_peak": {"eV": 74, "Å²": 20.3}, "BEB_rate_coefficient_for_Maxwellian_electrons_m³_per_s": {"kT = 2 eV": 4.2e-16, "kT = 3 eV": 3.7e-15, "kT = 5 eV": 2.6e-14, "kT = 10 eV": 1.4e-13}, "agreement": "Its first level, at 9.03 eV, is 4% above ωB97M-V's vertical ionisation energy. Its peak is 10% above that on Hartree–Fock's levels, and its rate at kT = 3 eV is 17% above theirs."}, "in_ωB97M-V": {"dipole_moment_D": 2.72, "mean_polarisability_Å³": 15.2}, "atoms_in_ωB97X-D3(BJ)_Å": "Ga 0.000 0.000 0.000; Cl -0.677 -1.141 1.660; Cl -1.364 1.332 -0.939; C 2.938 -2.299 -0.795; C 2.640 -1.059 0.047; N 1.694 -0.138 -0.572; C 2.191 0.613 -1.711; H 2.015 -2.873 -0.978; H 3.654 -2.956 -0.275; H 3.376 -2.036 -1.771; H 2.237 -1.372 1.023; H 3.581 -0.514 0.256; H 2.457 -0.042 -2.561; H 3.092 1.192 -1.435; H 1.428 1.322 -2.065", "run_times": ["ωB97X-D3(BJ) relaxations of a neutral species, with its vibrations, and its single points in four functionals and with spin–orbit coupling, and its ions at that structure, its Hartree–Fock orbitals and its dipole in small fields, in PySCF (15 atoms): 798 s on 8 vCPUs (AMD EPYC).", "ωB97X-D3(BJ) single points of a neutral and its cation, with the neutral's Hartree–Fock orbitals and G0W0 levels, in PySCF (15 atoms): 239 s on 8 vCPUs (AMD EPYC)."]}